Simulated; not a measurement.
{"formula": "Y6BiO12", "space_group": "R-3", "property": "effective masses", "method": {"name": "r²SCAN without spin–orbit coupling or phonons, as the bare bands' conductivity masses, averaged over each edge's carriers at 300 K", "program": "The DFT code and BoltzTraP2 26.3.1"}, "notes": ["A carrier's mass is the harmonic mean over directions.", "The distance to the next band is the least at one k-point, among the states within 0.1 eV of the edge.", "The masses are averaged over magnetic domains.", "Spin–orbit coupling on its heavy atoms can change the masses markedly.", "The moments are held in their order, which a real crystal may have lost at 300 K. Another order, even of nearly the same energy, can halve or double a heavy mass.", "The remaining notes are on the crystal's structure and ground state.", "The ground state's band edges weren't searched for again with spin–orbit coupling, so its gap with that may be too wide. The ground state's two gaps alone don't show whether spin–orbit coupling has inverted the bands.", "Where the moments lie on non-metals, the gap in r²SCAN can be far narrower than a hybrid functional's.", "r²SCAN can choose the wrong magnetic order, or give one to a crystal that really has none."], "caution": "Some of these results are doubtful; see the notes after them.", "values": {"electron_mass_mₑ": 7.7, "electron_masses_by_direction_mₑ": {"in the ab plane": 6.7, "along c": 11}, "electron_density_of_states_mass_mₑ": 7.0, "effective_density_of_conduction_states_at_300_K_per_cm3": 4.7e+20, "distance_to_the_next_conduction_band_of_its_spin_eV": 2.16, "hole_mass_mₑ": 4.3, "hole_masses_by_direction_mₑ": {"in the ab plane": 3.8, "along c": 5.9}, "hole_density_of_states_mass_mₑ": 4.1, "effective_density_of_valence_states_at_300_K_per_cm3": 2.1e+20, "distance_to_the_next_valence_band_of_its_spin_eV": 0.01}, "structure": {"cell": {"a": 9.915, "c": 9.333}, "sites": [["Y", "18f", 0.0485, 0.258, 0.6488], ["Bi", "3a", 0, 0, 0], ["O", "18f", 0.0388, 0.2239, 0.3986], ["O", "18f", 0.0425, 0.2023, 0.889]], "relaxed_in": "r²SCAN", "starting_structure": "a calculated one from the Alexandria database"}, "ground_state": {"method": "r²SCAN", "program": "dft", "energy_above_hull_meV_per_atom": 15, "magnetic_order": "antiferromagnetic"}, "notes_on_the_results": {"notes": ["The gap of these bands, 0.52 eV, is well under HSE06's, 1.52, so their edges may be other states than the real ones, or have other shapes.", "The magnetic cell is twice as large as the crystal's primitive cell. That folds the bands, so the next band can be the same one, brought from another wavevector.", "The remaining notes are on the crystal's structure and ground state.", "In its magnetic order, a distortion strains the crystal by up to 2.1% and shifts atoms by up to 0.08 Å, which is averaged out in the structure that is given."], "on_the_method": {"known_error": "We have no test on magnets or on bands as narrow as its electrons' and holes', whose masses depend strongly on the functional, and whose real carriers often hop as small polarons."}}, "run_times": {"this_property": ["r²SCAN single point with band energies, 7 runs (38 atoms, 216 k-points, spin-polarised): from 2.1 min (bands at 160 k-points) to 8.1 min (bands at 220 k-points) on 16 vCPUs, summing to 26 min.", "BoltzTraP2, band interpolation and Boltzmann transport (38 atoms, 20 bands, 538 irreducible k-points): 8 s on 4 vCPUs (AMD EPYC).", "Together these used 6.8 vCPU-hours."]}}